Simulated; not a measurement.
{"formula": "Cs2RbInP2", "space_group": "Ibam", "property": "point defect", "of": {"defect": "interstitial H"}, "method": {"name": "HSE06 supercell at one k-point, with the atoms held where r²SCAN+rVV10 left them after a search in PBEsol, and corrected for its size", "program": "VASP 6.6.1, with our DFT code for the band gap and the permittivities, and pydefect 0.10.1 for the correction", "known_error": "Hydrogen's levels were 0.09 eV from measured ones on average in eight semiconductors."}, "notes": ["Charges from +1 to −1 were calculated, in a supercell of 48 atoms whose images lie 10.4 Å apart. There, at one mean-value k-point, away from Γ, VASP relaxed ten defect structures with PBEsol, and then, with r²SCAN+rVV10, the best at each charge that the defect held. A relaxation stops, often at its first step in the second functional, once it is predicted to gain under 4 meV more in the first or 8 meV in the second, and that gain is counted. One that runs out of steps may have up to 50 meV left. The size correction (after Kumagai and Oba) uses a static permittivity of 9.5 to 14.1 by axis.", "Only its likeliest places were calculated, so a lower one may have been missed. Only the nearest neighbours are listed, so longer bonds may be left out.", "The remaining notes are on the crystal's structure and ground state.", "The gap in r²SCAN+rVV10 is typically 20 to 30% too narrow, by our tests."], "values": {"host_band_gap_eV": 1.55, "stable_charges": [1, -1], "transition_levels": [{"charges": "+1/-1", "above_valence_band_eV": 1.17, "below_conduction_band_eV": 0.39}]}, "structure": {"cell": {"a": 7.793, "b": 15.658, "c": 6.931}, "sites": [["Cs", "8j", 0.2345, 0.3218, 0], ["Rb", "4a", 0, 0, 0.25], ["In", "4b", 0.5, 0, 0.25], ["P", "8j", 0.1808, 0.5909, 0]], "relaxed_in": "r²SCAN+rVV10", "starting_structure": "a calculated one from the Alexandria database"}, "ground_state": {"method": "r²SCAN+rVV10", "program": "our DFT code", "energy_above_hull_meV_per_atom": 0, "magnetic_order": "none"}, "notes_on_the_results": {"notes": ["VASP then ran HSE06 on four of the defect's structures and on the perfect cell, with the atoms held. Those are the states that were stable in r²SCAN or might become so, and the hybrid hasn't tested any other charge. The valence-band top is the perfect cell's highest level, moved by r²SCAN's step from its k-point to the true top, and the gap of 1.6 eV is HSE06's by our DFT code.", "As the Fermi level rises through the gap, the defect's charge goes from +1 to −1. (+1/−1) lies 1.17 eV above the valence-band top and 0.39 eV below the conduction-band bottom. It takes more than one electron at once (negative U), and there the charge 0 lies 0.36 eV higher by a hydrogen-like estimate.", "Counting from the valence-band top, the study from r²SCAN+rVV10's energies, in the same gap, has (+1/−1) at 1.13 eV.", "At a charge of +1, it has 1 P at 1.44 Å. At a charge of −1, it has 1 Rb at 2.83 Å and 4 Cs at 2.85 Å."]}, "run_times": {"this_property": ["Our DFT code, r²SCAN single point, 2 runs (12 atoms): 11 s (24 k-points) and 16 s (96 k-points) on 4 vCPUs (Intel Xeon).", "Our DFT code, r²SCAN single point with band energies, 3 runs (12 atoms): from 14 s (48 k-points, bands at 4 k-points) to 22 s (24 k-points, bands at 30 k-points) on 4 vCPUs (Intel Xeon), summing to 52 s.", "Our DFT code, HSE06 single point with band energies (12 atoms, 32 k-points, bands at 2 k-points): 1.7 min on 16 vCPUs (AMD EPYC).", "Our DFT code, r²SCAN DFPT Γ-point phonons, permittivity and Born charges with their ground state (12 atoms, 48 k-points, further k-points of its own for the field's response): 43 s on 16 vCPUs (AMD EPYC).", "pydefect, finite-size charge corrections, 20 runs: 2 to 4 s each on 4 vCPUs, summing to 61 s.", "Its runs, timed or not, include those on the perfect crystal, and the semilocal search for the defect's structures."]}}